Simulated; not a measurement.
{"formula": "Sr2ZnSe3", "space_group": "Pnma", "property": "spin–orbit splittings at the band edges", "method": {"name": "r²SCAN with spin–orbit coupling", "program": "dft", "known_error": "In our tests on 11 semiconductors with no atom heavier than tellurium, r²SCAN's split-off energies were typically 5% under the measured ones (in Carrier and Wei, arXiv:cond-mat/0403409), while its gaps are usually too narrow, and its spin splittings have had only one test against measurement (Sakano et al., arXiv:1205.3005)."}, "notes": ["The bands, and so the gap, were made self-consistent with spin–orbit coupling, with no atom moved.", "The crystal has an inversion, which with time reversal keeps every level twofold, so no band's spins are split.", "The remaining notes are on the crystal's structure and ground state.", "The gap in r²SCAN+rVV10 is typically 20 to 30% too narrow, by our tests."], "caution": "Some of these results are doubtful; see the notes after them.", "structure": {"cell": {"a": 8.796, "b": 4.212, "c": 17.04}, "sites": [["Sr", "4c", 0.0777, 0.25, 0.2143], ["Sr", "4c", 0.2463, 0.25, 0.9592], ["Zn", "4c", 0.1312, 0.25, 0.6351], ["Se", "4c", 0.0066, 0.25, 0.4011], ["Se", "4c", 0.1858, 0.25, 0.7761], ["Se", "4c", 0.3786, 0.25, 0.5712]], "relaxed_in": "r²SCAN+rVV10", "starting_structure": "a calculated one from the Open Quantum Materials Database"}, "values": {"r²SCAN_gap_without_the_coupling_eV": 2.45, "r²SCAN_gap_with_the_coupling_eV": 2.36, "valence_top_at": "Γ", "conduction_bottom_at": "Γ", "valence_spin_splitting_meV": 0, "valence_spin_splitting_coefficient_α_eV_Å": 0, "conduction_spin_splitting_meV": 0, "conduction_spin_splitting_coefficient_α_eV_Å": 0}, "ground_state": {"method": "r²SCAN+rVV10", "program": "dft", "energy_above_hull_meV_per_atom": 39, "magnetic_order": "none"}, "notes_on_the_results": {"notes": ["Without the coupling, the valence edge at Γ has three levels within 212 meV. With it, the second pair of levels there lies 107 meV lower than the first, and the third 319 meV lower. The closest fit to one threefold level has a split-off energy of 205 meV. That doesn't count as a value, since without the coupling another level lies only 37 meV beyond them, and may be among those pairs.", "Without the coupling, the conduction edge isn't a threefold level that lies clear of the other bands, so it gets no split-off energy."]}, "run_times": {"this_property": ["r²SCAN single point (24 atoms, 16 k-points): 19 s on 4 vCPUs (AMD EPYC).", "r²SCAN single point (24 atoms, 72 k-points): 14 s on 16 vCPUs (AMD EPYC).", "r²SCAN single point with band energies (24 atoms, 16 k-points, bands at 32 k-points): 21 s on 16 vCPUs (AMD EPYC).", "r²SCAN single point with band energies, 3 runs (24 atoms, 16 k-points): from 23 s (bands at 4 k-points) to 29 s (bands at 8 k-points) on 4 vCPUs (AMD EPYC), summing to 79 s.", "r²SCAN+SOC single point with band energies (24 atoms, 16 k-points, with a search for the band edges over many further k-points): 32 s on 16 vCPUs (AMD EPYC).", "Together these used 24 vCPU-minutes."]}}